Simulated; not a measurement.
{"formula": "Cu2CoSnS4", "space_group": "I-42m", "property": "the optical frequencies, with the atoms that move in each", "method": {"name": "lattice dynamics at Γ, starting from the crystal as relaxed in PBEsol", "program": "our DFT code", "run_in": "PBEsol", "as_run": ["Our DFT code calculated the vibrations at Γ by perturbation theory in PBEsol, for the relaxed crystal, in its magnetic order and averaged over that order's domains."], "in_general": "The harmonic frequencies at the zone centre of the primitive cell are calculated in the ground state's own method and magnetic order, for a metal or an insulator. They leave out the longitudinal shift, anharmonicity and the rest of the zone, so they can't show that a crystal is stable. Against 15 or more crystals' measurements, r²SCAN's and HSE06's highest frequency was typically 2 or 3% off, more if soft. Our DFT code gives the force constants, or VASP the forces on displaced atoms, from which our own scripts take them. The scripts impose the crystal's symmetry and the acoustic sum rule, and find the modes.", "caveats": ["The ground state's runs didn't search the filling of the open d or f shell, so a state of lower energy, perhaps with a gap, may have been missed."]}, "notes": ["Our DFT code calculated the vibrations at Γ by perturbation theory in PBEsol, for the relaxed crystal, in its magnetic order and averaged over that order's domains."], "values": {"lowest_optical_vibration_at_Γ_in_cm⁻¹": 80, "highest_vibration_at_Γ_without_the_longitudinal_shift_in_cm⁻¹": 335}, "structure": {"cell": {"a": 5.325, "c": 10.482}, "sites": [["Cu", "4d", 0, 0.5, 0.25], ["Co", "2a", 0, 0, 0], ["Sn", "2b", 0, 0, 0.5], ["S", "8i", 0.2275, 0.2275, 0.132]], "relaxed_in": "PBEsol", "starting_structure": "a measured one from the Crystallography Open Database"}, "notes_on_the_results": {"notes": ["Optical vibrations at Γ in cm⁻¹, each with the element that has the largest share of its kinetic energy: 80 (×2, 44% Cu), 92 (88% Cu), 104 (52% Sn), 105 (×2, 45% Cu), 171 (64% Cu), 175 (×2, 52% Cu), 253 (100% S), 277 (×2, 72% S), 290 (100% S), 310 (×2, 83% S), 312 (88% S), 314 (73% S), 317 (100% S), 335 (70% S), 335 (×2, 73% S).", "Each element's frequency in cm⁻¹, if one of its atoms moved in every primitive cell, all in step, with the other atoms held, as a root mean square over sites and directions: Cu 150, Co 211, Sn 152 and S 279. The root mean square of all the frequencies at Γ, with the three acoustic ones as zero, is 230 cm⁻¹."]}, "run_times": {"this_calculation": ["Our DFT code, PBEsol DFPT Γ-point phonons with their ground state (16 atoms, 375 k-points, spin-polarised): 11 h on 16 vCPUs (Intel Xeon)."]}}